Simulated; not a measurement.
{"formula": "TiCr2", "space_group": "P6_3/mmc", "property": "relaxed structure and ground state", "method": {"name": "r²SCAN", "program": "dft", "in_general": "The crystal is relaxed with density functional theory in a plane-wave PAW code, using r²SCAN, a meta-GGA functional, with spin. DFT starts from a learned potential's guess (PET-MAD or PET-OMat) where that lies near the starting structure, and from the starting structure too where the guess goes far. A few collinear magnetic orders are tried wherever a moment survives, and the relaxation keeps the starting symmetry unless such an order lowers it. All this is at 0 K, for perfectly ordered crystals, without zero-point energy, spin–orbit coupling, a Hubbard U or long-range dispersion forces.", "caveats": ["r²SCAN puts the magnetic metals Cr, Fe and Co too low in energy beside many of their compounds, so one that has been made can seem unstable, most of all where that element is among its competing phases. In our tests, the formation energies of CoSb, Co₂P, Zr₂Co, HfCo₂, FeGe, FeSi and Cr₃Si lay about 0.1 to 0.2 eV per atom above measured ones, but those of Pt's alloys with Cr or Fe (CrPt₃, FePt, FePt₃ and Fe₃Pt) lay about as far below."]}, "notes": ["r²SCAN puts the magnetic metals Cr, Fe and Co too low in energy beside many of their compounds, so one that has been made can seem unstable, most of all where that element is among its competing phases. In our tests, the formation energies of CoSb, Co₂P, Zr₂Co, HfCo₂, FeGe, FeSi and Cr₃Si lay about 0.1 to 0.2 eV per atom above measured ones, but those of Pt's alloys with Cr or Fe (CrPt₃, FePt, FePt₃ and Fe₃Pt) lay about as far below."], "values": {"volume_Å3_per_atom": 13.25, "density_g_per_cm3": 6.35, "formation_energy_eV_per_atom": 0.103, "cohesive_energy_eV_per_atom": 3.78, "band_gap_eV": 0.0, "magnetic_order": "none"}, "structure": {"cell": {"a": 4.856, "c": 7.784}, "sites": [["Ti", "4f", "1/3", "2/3", 0.0604], ["Cr", "2a", 0, 0, 0], ["Cr", "6h", 0.8301, 0.6602, 0.25]], "relaxed_in": "r²SCAN", "starting_structure": "a measured one from the Crystallography Open Database", "before_relaxation": {"space_group": "P6_3/mmc", "cell": {"a": 4.932, "c": 8.005}, "sites": [["Ti", "4f", "1/3", "2/3", 0.0625], ["Cr", "2a", 0, 0, 0], ["Cr", "6h", 0.833, 0.666, 0.25]]}}, "measured": ["Measured at an unlisted temperature: a = 4.932 Å and c = 8.005 Å (Dopovidi Akademii Nauk Ukrains'koi RSR, Seriya A: Fiziko-Tekhnichni ta Matematichni Nauki, page 837, 1970; COD 1525361). The relaxed volume is 5.7% smaller. In the measured cell, the relaxed fractional coordinates put every atom within 0.03 Å of its measured place."], "notes_on_the_results": {"notes": ["Relaxed TiCr₂: space group P6_3/mmc, 12 atoms in the primitive cell, 13.25 Å³ per atom, 6.35 g/cm³", "Neighbours: Ti has 12 Cr (3 at 2.78 and 9 at 2.84 Å) and 4 Ti (1 at 2.95 and 3 at 2.96 Å). Cr1 has 6 Cr at 2.41 Å and 6 Ti at 2.84 Å [icosahedron]. Cr2 has 6 Cr (2 at 2.38, 2 at 2.41 and 2 at 2.47 Å) and 6 Ti (2 at 2.78 and 4 at 2.84 Å) [icosahedron].", "Formation energy: 0.103 eV per atom, from ω-Ti (space group P6/mmm, lower in r²SCAN than its usual form) and antiferromagnetic bcc Cr (space group Im-3m).", "Magnetism: no moments. No lower state came from starting with parallel or opposed spins.", "Band gap (r²SCAN): none, so it is a metal. The density of states at the Fermi level, averaged over about 0.1 eV, is 0.53 per eV per atom."]}, "run_times": {"this_calculation": ["r²SCAN single point, 11 runs (12 atoms): from 9 s (320 k-points, light settings) to 38 s (320 k-points, spin-polarised, light settings) on 4 vCPUs (AMD EPYC), summing to 3.5 min.", "r²SCAN single point, 14 runs (spin-polarised, light settings): from 12 s (12 atoms, 320 k-points) to 91 s (24 atoms, 160 k-points) on 16 vCPUs (AMD EPYC), summing to 7.6 min.", "r²SCAN relaxation, 7 runs (12 atoms): from 8 s (320 k-points, 5 steps) to 97 s (320 k-points, spin-polarised, 7 steps) on 16 vCPUs (AMD EPYC), summing to 4.2 min.", "r²SCAN single point, 3 runs (12 atoms, spin-polarised, light settings): from 3.8 min to 6.4 min (both of those: 245 k-points) on 4 vCPUs (AMD EPYC), summing to 14 min.", "r²SCAN single point (24 atoms, 120 k-points, spin-polarised, light settings): 3.0 min on 16 vCPUs (AMD EPYC).", "r²SCAN single point with band energies (12 atoms, 320 k-points, bands at 138 k-points): 9 s on 16 vCPUs (AMD EPYC).", "Together these used 5.2 vCPU-hours."]}}